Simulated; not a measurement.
{"formula": "Dy3Ni13B2", "space_group": "P6/mmm", "property": "magnetic ground state among collinear orders", "method": {"name": "r²SCAN", "program": "our DFT code", "known_error": "On metals of V to Ni other than oxides and halides in our tests, it told rightly whether a magnet has a net moment or is an antiferromagnet in 82 of 96, made strong magnets' net moments 14% too large on average, and gave moments to 13 of 22 that have no magnetic order. Its competing phases and elements may have used any of our builds. Put on one zero, their energies agreed within 0.13 meV per atom in nine of ten, but about one magnetic run in fifty ended in another state."}, "notes": ["The moments are spins alone, and a site's is that within a sphere whose radius is about 0.4 of its atom's shortest bond.", "A label such as Dy2 counts that element's sites, in the structure's order.", "Dy is calculated as trivalent, with its 4f electrons held in the core, so their moment and levels are left out. Its PAW file is pslibrary's, regenerated with an added f projector that was set by agreement with VASP.", "Plain r²SCAN's moments in the antiferromagnetic metals that we tested were about right where the measured ones are large, but 1 to 2 μB too high where those are about 2 μB or less. Plain r²SCAN also gives moments, small or large, to many metals that have no magnetic order."], "caution": "Some of these results are doubtful; see the notes after them.", "values": {"magnetic_order_without_4f_moments": "antiferromagnetic", "kind_of_order_is_decided_in_this_method": false, "net_moment_without_4f_moments_μB_per_formula_unit": 0.0, "site_moments_without_4f_moments_μB": {"Dy2": [0.05, -0.05], "Ni1": [0.49, -0.49], "Ni2": [0.3, -0.3], "Ni3": [0.1, -0.1]}, "list_of_orders": [{"order": "the ground state's order (spins opposed in none of the Ni1–Ni1 pairs at 2.45 Å, none of the Ni2–Ni2 pairs at 6.86 Å and all at 6.90 Å)", "energy_meV_per_magnetic_atom": -2.0}, {"order": "parallel spins", "energy_meV_per_magnetic_atom": 0}, {"order": "spins opposed in 1/3 of the Ni1–Ni1 pairs at 2.45 Å and all of the Ni2–Ni2 pairs at 6.90 Å (0.3 μB on only 5/7 of the Ni)", "energy_meV_per_magnetic_atom": 16.0}]}, "structure": {"cell": {"a": 4.895, "c": 10.793}, "sites": [["Dy", "1a", 0, 0, 0], ["Dy", "2e", 0, 0, 0.3274], ["Ni", "3g", 0.5, 0, 0.5], ["Ni", "4h", "1/3", "2/3", 0.3198], ["Ni", "6i", 0.5, 0, 0.134], ["B", "2c", "1/3", "2/3", 0]], "relaxed_in": "r²SCAN", "starting_structure": "a calculated one from the Materials Project"}, "ground_state": {"method": "r²SCAN", "program": "our DFT code", "energy_above_hull_meV_per_atom": 3}, "notes_on_the_results": {"notes": ["By their coarse meshes of k-points, the list's energies can be several meV off.", "The magnetic order is undecided, since the lowest states are too close to rank with confidence. One of them has a net moment of 2.1 μB per formula unit, and the values are for another. Spins are parallel out to 6.86 Å, and opposed in all of the Ni2–Ni2 pairs at 6.90 Å and in none of the Ni1–Ni2 pairs at 7.33 Å. The spins form (001) layers 1.9 to 6.9 Å apart, three up and three down. DFT often gives a metal weak moments, outside its 4f shells, that the real one lacks, so this one's may not be real. In the real crystal, ordered 4f spins can induce such weak moments, and set their order.", "This is the lowest state found from 22 collinear starts. The list's distances and energies, per magnetic atom, are from rougher runs with fewer k-points, on the structure relaxed from parallel spins. With the full k-points, and relaxed only where that promised a gain, this state lies 2.3 meV per magnetic atom below parallel spins. Relaxing this order promised next to no gain, so its structure is the one to which the parallel start relaxed. The list leaves out the state without moments, which lies at +20. The atoms that count as magnetic here are 54% of the Ni."]}}